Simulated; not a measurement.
{"formula": "La2PdPt", "space_group": "P2_1/m", "property": "plasma frequency and Fermi velocity", "method": {"name": "r²SCAN", "program": "The DFT code and BoltzTraP2 26.3.1", "known_error": "In our tests on 28 metals, its plasma frequencies missed the measured ones by 13% in the median and were mostly too high, most of all in the magnets Fe and FeSn, at 1.7 and 2.6 times the measured."}, "notes": ["BoltzTraP2 interpolated the bands from 5740 irreducible k-points. The sums over the Fermi surface are at 300 K, without spin–orbit coupling. The plasma frequency is Drude's, unscreened. All electrons are taken to have one mean free path λ, which isn't calculated. Correlations that make electrons heavier are left out."], "caution": "The crystal's structure or ground state is in some doubt; see the notes after the results.", "values": {"plasma_frequency_eV": 4.51, "rms_fermi_velocity_1e5_m_per_s": 5.31, "resistivity_times_mean_free_path_1e-16_ohm_m2": 13.6, "lowest_plasma_frequency_eV": 3.96, "highest_plasma_frequency_eV": 5.15, "resistivity_times_mean_free_path_along_best_axis_1e-16_ohm_m2": 10.4, "resistivity_times_mean_free_path_along_worst_axis_1e-16_ohm_m2": 17.2}, "structure": {"cell": {"a": 5.925, "b": 4.582, "c": 7.971, "beta": 109.86}, "sites": [["La", "2e", 0.2284, 0.25, 0.4348], ["La", "2e", 0.2332, 0.25, 0.9304], ["Pd", "2e", 0.6799, 0.25, 0.7948], ["Pt", "2e", 0.6794, 0.25, 0.2948]], "relaxed_in": "r²SCAN", "starting_structure": "a calculated one from the Alexandria database"}, "ground_state": {"method": "r²SCAN", "program": "dft", "energy_above_hull_meV_per_atom": 0, "magnetic_order": "none"}, "notes_on_the_results": {"notes": ["The plasma frequency is 5.15 eV along b, 4.35 along c and 3.96 normal to the bc plane, with a root mean square of 4.51. On their own k-mesh, these sums have 0.70 states per eV and atom at the Fermi level.", "The resistivity times λ is 10.4 × 10⁻¹⁶ Ω m² along b, 15.0 at 6° from c and 17.2 at 6° from the normal to the bc plane, with a harmonic mean of 13.6.", "The remaining notes are on the crystal's structure and ground state.", "Only estimates put some other structures of this formula higher, so one may still be lower. They rest partly on a stored DFT result in the DFT code's r²SCAN+rVV10, shifted by a fit to the scale of the DFT code's r²SCAN, and partly on a structure that a learned potential relaxed, and DFT didn't."]}, "run_times": {"this_property": ["r²SCAN single point with band energies, 14 runs (8 atoms, 240 k-points): from 17 s (bands at 108 k-points) to 45 s (bands at 1,148 k-points) on 16 vCPUs (AMD EPYC), summing to 6.6 min.", "BoltzTraP2, band interpolation and Boltzmann transport, 4 runs (8 atoms, 5 bands): from 4 s (108 irreducible k-points) to 27 s (2,050 irreducible k-points) on 4 vCPUs (AMD EPYC), summing to 45 s.", "BoltzTraP2, band interpolation and Boltzmann transport (8 atoms, 5 bands, 5,740 irreducible k-points): 80 s on 32 vCPUs (AMD EPYC).", "Together these used 2.5 vCPU-hours."]}}